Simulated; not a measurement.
{"material": "amorphous SiO₂/largely crystalline HfO₂ with an oxide layer of 75% Mg and 25% Ca", "family": "dipole layers between amorphous silica and largely crystalline hafnia", "design": {"dopant": "Mg", "codopant": "Ca", "share": 25}, "added_cations_1e14_per_cm2": {"Ca": 1.81, "Mg": 5.44}, "method": "Learned potentials made this structure. NEP89 quenched the two films, and PET-MAD relaxed them, and then, with every mass set to 25 u, melted the middle of the stack at 5000 K, held it at 3200 K for 4.5 ps, cooled it to 1400 K in 9 ps and then to 100 K, and relaxed it. r²SCAN at 500 eV (PAW, Γ point, dipole correction) then relaxed it for up to 12 steps, towards 0.12 eV/Å. Atoms tagged 0 stayed where the potentials put them, and those tagged 2 moved as one body. The undoped stacks' and crystalline oxides' values were calculated beforehand in the DFT code, with the same PAW files. A threshold shift is the vacuum step of a blank, which is the same stack with a layer of HfO₂, less this stack's.", "check_against_measurements": "This method missed its check: for six elements, differences between mean shifts were 0.32 V off, where 0.25 was allowed and predicting no change gives 0.44. That supports a large change's direction, and not its size. The other quantities are unchecked. No measured shift was compared for Ca.", "limits": "There is no silicon channel, gate metal or fixed charge, and the layer was put at the interface by hand. The potentials have no explicit long-range electrostatics. PET-MAD's energies favour large dipoles more than r²SCAN's do, so it probably exaggerates differences between layers. The slab's free faces can set its gap. The melt's height is fixed by an assumed volume for each oxide, which the added thickness mostly repeats.", "note": "This is one small glass. Its step scatters from glass to glass by 0.6 to 1.2 V, depending on the layer, so only the mean of many is a prediction. A state's shares are as the DFT code divides it among the atoms, and another division would give other shares.", "zero_of_the_shifts": "The blank only adds HfO₂ to HfO₂, which should shift nothing, yet its vacuum step lies 0.26 ± 0.05 V from that of the stack with no layer, for an unknown cause. So the zero of these shifts is unsure by about that much, and those from the blank were mostly more negative than the measured ones.", "threshold_shift_of_all_cells_V": {"mean": -0.391, "standard_error": 0.074, "cells": 128, "mean_from_the_stack_with_no_layer": -0.126}, "r2SCAN": {"vacuum_step_hafnia_less_silica_eV": -2.185, "slab_gap_eV": 3.416, "highest_filled_state_shares": {"Si": 0.03, "O": 0.95, "Hf": 0.0, "Ca": 0.02, "Mg": 0.0}, "lowest_empty_state_shares": {"Si": 0.0, "O": 0.39, "Hf": 0.61, "Ca": 0.0, "Mg": 0.0}, "threshold_shift_V": 0.252, "largest_force_left_eV_per_angstrom": 0.11, "dopants": {"Ca": {"effective_coordination_number": 3.69, "oxygen_bond_angstrom": 2.306, "share_of_its_oxygens_on_Si": 0.86, "share_of_its_oxygens_on_Hf": 0.29}, "Mg": {"effective_coordination_number": 4.42, "oxygen_bond_angstrom": 2.047, "share_of_its_oxygens_on_Si": 0.62, "share_of_its_oxygens_on_Hf": 0.62}}, "Si_O_Si_bridges": 40, "oxygens_on_one_Si": 17, "O_O_bonds": 0}, "structure_from_the_learned_potentials": {"cell_angstrom": [10.5, 10.5, 28.0], "elements": "Si O O O O Si Si O O O Si O Si O O Si Si O Si Si O O O O O O O Si O O Si O O O O O O O Si O Si Si O O Si O Si O O O O Si O O O O Si O O O Si O O Si O O Si O O Si Si Si O Hf Hf O O O O O O O O Hf O Hf O O O O O Hf O Hf O Hf O O O O O Hf Hf O O Hf Hf O O O O O Hf Hf O O O O Hf Hf O O O O Hf Hf O O O O Hf Hf O O Hf Hf O Hf Hf O O O Hf O Ca Mg O Mg O O O Mg Mg Ca Mg O O Mg O O", "tags": "0000010110110111001010101011001011000011011001010110110111100001101001002212221211111122212121211221211122121112221111221221121112222221122122111111111111111111", "positions_angstrom": [[2.89, 8.423, 5.743], [7.888, 6.806, 6.091], [8.286, 2.009, 7.07], [9.665, 8.575, 5.595], [4.387, 8.602, 5.168], [8.691, 3.542, 14.023], [6.776, 9.222, 8.625], [4.208, 3.595, 9.715], [8.105, 5.208, 10.725], [8.072, 8.752, 7.761], [9.415, 1.08, 12.456], [9.862, 3.562, 9.776], [1.938, 3.24, 6.81], [7.076, 10.475, 9.642], [8.295, 2.483, 15.2], [9.424, 5.148, 9.771], [1.843, 8.073, 8.284], [3.144, 2.26, 6.33], [6.012, 4.916, 16.207], [1.388, 6.0, 6.285], [5.423, 10.46, 11.938], [4.971, 0.527, 5.578], [2.878, 0.263, 12.866], [1.742, 9.541, 5.386], [6.11, 6.172, 12.276], [8.966, 5.626, 8.28], [0.072, 6.104, 10.344], [7.639, 5.619, 12.212], [0.643, 9.047, 7.743], [0.4, 2.81, 6.506], [0.188, 2.172, 9.952], [2.182, 4.626, 6.047], [4.714, 9.074, 14.066], [8.609, 6.697, 12.907], [7.006, 9.18, 5.333], [5.868, 2.868, 6.022], [1.496, 6.551, 7.816], [10.315, 5.756, 5.987], [1.504, 6.742, 10.956], [6.21, 8.059, 9.574], [8.16, 8.385, 6.166], [6.617, 0.643, 11.054], [6.092, 2.105, 10.557], [10.125, 0.452, 6.115], [8.85, 5.644, 6.656], [1.692, 2.619, 10.588], [0.329, 9.528, 6.205], [2.072, 7.946, 9.876], [4.987, 1.571, 8.082], [10.243, 1.076, 11.059], [2.95, 6.745, 11.996], [9.874, 1.693, 7.087], [9.528, 2.618, 12.969], [7.86, 0.724, 12.099], [2.157, 7.042, 5.308], [6.43, 6.063, 15.212], [4.438, 10.449, 13.274], [2.384, 5.316, 10.28], [0.693, 7.675, 12.143], [5.635, 9.435, 7.498], [4.702, 1.822, 6.489], [6.578, 3.609, 8.384], [3.113, 8.473, 7.36], [2.894, 5.564, 13.163], [10.105, 0.003, 13.441], [1.97, 3.516, 8.395], [2.586, 3.802, 9.843], [10.328, 1.296, 8.572], [8.047, 4.34, 6.192], [5.469, 2.698, 9.191], [7.188, 3.207, 6.914], [5.518, 9.542, 5.884], [3.492, 2.202, 21.005], [10.491, 0.732, 22.398], [1.357, 7.357, 17.325], [6.987, 2.201, 21.009], [5.236, 4.689, 22.774], [5.242, 7.13, 22.825], [5.202, 9.342, 19.026], [5.243, 9.938, 22.771], [7.443, 4.228, 13.162], [1.865, 2.558, 15.139], [8.696, 8.914, 19.114], [3.299, 9.731, 18.428], [8.717, 0.982, 18.706], [0.165, 4.723, 18.72], [10.488, 4.729, 20.817], [10.486, 7.453, 21.012], [10.497, 9.98, 20.813], [10.339, 0.955, 16.75], [1.744, 9.936, 22.768], [10.44, 6.847, 13.972], [3.489, 4.73, 20.819], [3.569, 4.449, 18.631], [10.489, 2.204, 21.011], [6.915, 4.866, 18.79], [1.656, 8.652, 19.157], [3.49, 7.45, 21.015], [8.737, 4.689, 22.773], [5.101, 5.357, 17.511], [6.994, 7.449, 21.006], [1.691, 2.043, 17.079], [8.589, 7.768, 17.246], [2.04, 5.792, 18.421], [1.744, 1.877, 22.821], [3.492, 0.731, 22.396], [4.935, 1.869, 16.191], [8.736, 7.133, 22.832], [5.316, 3.723, 15.348], [10.029, 6.461, 18.102], [8.744, 3.764, 19.042], [3.496, 9.975, 20.814], [6.99, 5.983, 22.402], [8.738, 3.319, 21.3], [5.315, 3.603, 19.28], [1.262, 8.537, 14.557], [0.064, 3.502, 17.082], [1.708, 0.654, 18.628], [6.989, 0.734, 22.4], [8.739, 8.569, 21.297], [6.549, 1.4, 17.312], [1.737, 4.685, 22.773], [8.744, 9.942, 22.765], [3.745, 6.189, 14.383], [8.683, 2.385, 17.155], [1.739, 8.566, 21.297], [7.31, 6.644, 18.253], [7.287, 9.245, 16.909], [1.758, 3.375, 19.121], [5.237, 1.882, 22.827], [5.239, 3.321, 21.3], [5.243, 8.567, 21.298], [1.733, 7.128, 22.827], [6.99, 9.979, 20.816], [10.485, 5.981, 22.403], [7.014, 10.213, 18.574], [3.088, 8.333, 16.955], [1.74, 3.319, 21.297], [3.487, 5.981, 22.404], [9.064, 7.909, 15.22], [8.738, 1.882, 22.827], [6.991, 4.727, 20.818], [10.393, 10.25, 18.664], [4.723, 1.287, 14.25], [4.802, 6.764, 10.485], [0.876, 4.313, 15.157], [1.316, 5.29, 13.409], [5.367, 4.908, 13.687], [7.292, 4.123, 16.954], [3.63, 4.12, 12.865], [3.544, 0.588, 16.892], [10.3, 9.746, 15.305], [2.926, 2.303, 13.475], [6.89, 7.896, 14.105], [3.266, 8.03, 14.94], [9.576, 4.764, 14.569], [0.978, 6.216, 15.781], [1.286, 9.501, 12.804], [10.446, 8.902, 17.158], [3.522, 3.077, 17.216]]}, "structure_after_r2SCAN": {"cell_angstrom": [10.5, 10.5, 28.0], "elements": "Si O O O O Si Si O O O Si O Si O O Si Si O Si Si O O O O O O O Si O O Si O O O O O O O Si O Si Si O O Si O Si O O O O Si O O O O Si O O O Si O O Si O O Si O O Si Si Si O Hf Hf O O O O O O O O Hf O Hf O O O O O Hf O Hf O Hf O O O O O Hf Hf O O Hf Hf O O O O O Hf Hf O O O O Hf Hf O O O O Hf Hf O O O O Hf Hf O O Hf Hf O Hf Hf O O O Hf O Ca Mg O Mg O O O Mg Mg Ca Mg O O Mg O O", "tags": "0000010110110111001010101011001011000011011001010110110111100001101001002212221211111122212121211221211122121112221111221221121112222221122122111111111111111111", "positions_angstrom": [[2.89, 8.423, 5.743], [7.888, 6.806, 6.091], [8.286, 2.009, 7.07], [9.665, 8.575, 5.595], [4.387, 8.602, 5.168], [8.631, 3.565, 13.885], [6.776, 9.222, 8.625], [4.216, 3.615, 9.692], [8.094, 5.187, 10.656], [8.072, 8.752, 7.761], [9.402, 1.099, 12.382], [9.882, 3.56, 9.76], [1.938, 3.24, 6.81], [7.09, 10.501, 9.597], [8.23, 2.502, 15.052], [9.436, 5.138, 9.748], [1.843, 8.073, 8.284], [3.144, 2.26, 6.33], [6.014, 5.008, 16.003], [1.388, 6.0, 6.285], [5.415, 10.451, 11.846], [4.971, 0.527, 5.578], [2.852, 0.25, 12.732], [1.742, 9.541, 5.386], [6.057, 6.195, 12.127], [8.966, 5.626, 8.28], [0.071, 6.091, 10.344], [7.582, 5.643, 12.101], [0.643, 9.047, 7.743], [0.4, 2.81, 6.506], [0.212, 2.179, 9.928], [2.182, 4.626, 6.047], [4.697, 9.106, 13.96], [8.55, 6.729, 12.787], [7.006, 9.18, 5.333], [5.868, 2.868, 6.022], [1.496, 6.551, 7.816], [10.315, 5.756, 5.987], [1.493, 6.754, 10.927], [6.215, 8.075, 9.587], [8.16, 8.385, 6.166], [6.619, 0.652, 10.999], [6.089, 2.122, 10.547], [10.125, 0.452, 6.115], [8.85, 5.644, 6.656], [1.712, 2.636, 10.596], [0.329, 9.528, 6.205], [2.074, 7.961, 9.87], [4.987, 1.571, 8.082], [10.275, 1.069, 11.023], [2.925, 6.782, 11.964], [9.874, 1.693, 7.087], [9.497, 2.651, 12.851], [7.852, 0.717, 12.056], [2.157, 7.042, 5.308], [6.411, 6.155, 15.006], [4.409, 10.469, 13.154], [2.395, 5.344, 10.239], [0.664, 7.702, 12.095], [5.635, 9.435, 7.498], [4.702, 1.822, 6.489], [6.578, 3.609, 8.384], [3.113, 8.473, 7.36], [2.85, 5.561, 13.08], [10.096, 0.032, 13.368], [1.97, 3.516, 8.395], [2.597, 3.821, 9.834], [10.328, 1.296, 8.572], [8.047, 4.34, 6.192], [5.467, 2.706, 9.177], [7.188, 3.207, 6.914], [5.518, 9.542, 5.884], [3.459, 2.354, 20.804], [10.458, 0.883, 22.197], [1.308, 7.474, 17.083], [6.954, 2.353, 20.808], [5.203, 4.841, 22.574], [5.209, 7.282, 22.624], [5.165, 9.446, 18.847], [5.21, 10.09, 22.57], [7.382, 4.249, 13.041], [1.843, 2.581, 14.97], [8.655, 9.039, 18.934], [3.257, 9.823, 18.236], [8.668, 1.102, 18.516], [0.149, 4.848, 18.512], [10.455, 4.881, 20.617], [10.453, 7.605, 20.811], [10.464, 10.132, 20.612], [10.325, 1.047, 16.605], [1.711, 10.087, 22.568], [10.37, 6.856, 13.859], [3.456, 4.882, 20.618], [3.538, 4.588, 18.411], [10.456, 2.356, 20.81], [6.888, 4.966, 18.589], [1.611, 8.766, 18.96], [3.456, 7.602, 20.814], [8.704, 4.841, 22.572], [5.095, 5.454, 17.295], [6.961, 7.6, 20.805], [1.685, 2.122, 16.927], [8.533, 7.868, 17.106], [2.006, 5.92, 18.209], [1.71, 2.029, 22.62], [3.459, 0.883, 22.195], [4.877, 1.969, 16.008], [8.702, 7.285, 22.632], [5.332, 3.788, 15.174], [9.991, 6.584, 17.93], [8.722, 3.886, 18.857], [3.462, 10.127, 20.613], [6.957, 6.135, 22.201], [8.705, 3.471, 21.099], [5.273, 3.739, 19.086], [1.244, 8.553, 14.515], [0.035, 3.592, 16.901], [1.669, 0.761, 18.481], [6.955, 0.885, 22.199], [8.706, 8.721, 21.096], [6.445, 1.506, 17.166], [1.704, 4.837, 22.572], [8.71, 10.094, 22.564], [3.688, 6.16, 14.318], [8.681, 2.498, 16.988], [1.706, 8.718, 21.096], [7.246, 6.764, 18.109], [7.268, 9.37, 16.719], [1.741, 3.506, 18.928], [5.204, 2.034, 22.627], [5.206, 3.473, 21.099], [5.209, 8.719, 21.098], [1.7, 7.28, 22.626], [6.957, 10.131, 20.616], [10.452, 6.133, 22.202], [6.957, 10.343, 18.369], [3.071, 8.42, 16.788], [1.707, 3.471, 21.097], [3.454, 6.133, 22.204], [9.021, 7.958, 15.082], [8.704, 2.034, 22.626], [6.958, 4.878, 20.617], [10.352, 10.363, 18.475], [4.677, 1.326, 14.095], [4.726, 6.805, 10.377], [0.822, 4.314, 14.991], [1.264, 5.295, 13.262], [5.324, 4.931, 13.515], [7.314, 4.254, 16.75], [3.59, 4.134, 12.731], [3.468, 0.7, 16.724], [10.253, 9.802, 15.176], [2.858, 2.305, 13.281], [6.871, 7.994, 13.914], [3.273, 8.041, 14.796], [9.518, 4.788, 14.423], [0.911, 6.204, 15.644], [1.262, 9.513, 12.729], [10.392, 9.002, 16.994], [3.484, 3.208, 17.01]]}, "run_times": ["melt and quench of 2 cells with the learned potential PET-MAD, 64 runs (160 atoms): 2,763 to 6,867 s each on 4 vCPUs (AMD EPYC).", "r²SCAN relaxation, 128 runs (160 atoms): 96 to 1,149 s each on 16 vCPUs (AMD EPYC, Intel Xeon).", "HSE06 single point, 4 runs (160 atoms): 396 to 776 s each on 16 vCPUs (AMD EPYC, Intel Xeon)."]}